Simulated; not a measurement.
{"formula": "CrPSe2S2", "space_group": "C2/m", "property": "magnetic ground state among collinear orders", "method": {"name": "r²SCAN+rVV10", "program": "dft", "known_error": "On insulators without a U in our tests, it told rightly whether a magnet has a net moment or is an antiferromagnet in 124 of 135, missed measured ordered moments by 0.4 μB on average, and gave an order to 9 of 22 that really have none. Its competing phases and elements may have used one too. Put on one zero, their energies agreed within 0.13 meV per atom in nine of ten, but about one magnetic run in fifty ended in another state."}, "notes": ["The moments are spins alone, and a site's is that within a sphere whose radius is about 0.4 of its atom's shortest bond.", "A label such as Se1 counts that element's sites, in the structure's order.", "Without a U, the gap in r²SCAN+rVV10 of a compound with moments on an open d shell can be several times too narrow."], "caution": "Some of these results are doubtful; see the notes after them.", "structure": {"cell": {"a": 11.299, "b": 7.524, "c": 6.19, "beta": 91.71}, "sites": [["Cr", "4g", 0, 0.2436, 0], ["P", "4i", 0.2017, 0, 0.8396], ["Se", "4i", 0.1282, 0, 0.172], ["Se", "4i", 0.3985, 0, 0.7896], ["S", "8j", 0.1352, 0.2276, 0.7098]], "relaxed_in": "r²SCAN+rVV10", "starting_structure": "a calculated one from the Open Quantum Materials Database"}, "values": {"magnetic_order": "antiferromagnetic", "kind_of_order_is_decided_in_this_method": true, "net_moment_μB_per_formula_unit": 0.0, "site_moments_μB": {"Cr": [2.77, -2.77], "Se1": [0.06, -0.06], "Se2": [0.04, -0.04]}, "list_of_orders": [{"order": "the ground state's order (spins opposed in none of the Cr–Cr pairs at 3.66 Å, none at 3.86 Å, none at 5.65 Å and all at 6.19 Å)", "energy_meV_per_magnetic_atom": -0.8}, {"order": "parallel spins", "energy_meV_per_magnetic_atom": 0}, {"order": "spins opposed in none of the Cr–Cr pairs at 3.66 Å, none at 3.86 Å, half at 5.65 Å and none at 6.19 Å", "energy_meV_per_magnetic_atom": 2.0}, {"order": "spins opposed in none of the Cr–Cr pairs at 3.66 Å, none at 3.86 Å, all at 5.65 Å and none at 6.19 Å", "energy_meV_per_magnetic_atom": 3.9}, {"order": "spins opposed in all of the Cr–Cr pairs at 3.66 Å, none at 3.86 Å, half at 5.65 Å and all at 6.19 Å", "energy_meV_per_magnetic_atom": 12.9}]}, "ground_state": {"method": "r²SCAN+rVV10", "program": "dft", "energy_above_hull_meV_per_atom": 0}, "notes_on_the_results": {"notes": ["By their coarse meshes of k-points, the list's energies can be several meV off.", "Spins are parallel out to 5.65 Å, and opposed in all of the Cr–Cr pairs at 6.19 Å and in none at 6.79 Å. The spins form alternating (001) layers, 6.2 Å apart.", "This is the lowest state found from 14 collinear starts. The list's distances and energies, per Cr, are from rougher runs with fewer k-points, on the structure relaxed from parallel spins. With the full k-points, and relaxed only where that promised a gain, this state lies 0.6 meV per Cr below parallel spins. Relaxing this order promised next to no gain, so its structure is the one to which the parallel start relaxed. The list leaves out further states, from +4.1 up."]}}